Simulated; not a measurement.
{"formula": "Zr7Bi", "space_group": "Fm-3m", "property": "optical response and colour of a metal", "method": {"name": "r²SCAN", "program": "dft", "known_error": "In our tests on 21 metals, its reflectance near 633 nm missed the measured one by 4 percentage points in the median, but by 19 to 28 in copper, TiN and AuAl₂, and in an earlier test by 38 in VN."}, "notes": ["The spectrum is that of independent particles, without local fields or spin–orbit coupling. The free electrons' damping isn't calculated, but taken as 0.1 eV. The transitions between bands are smeared by 0.1 eV, and their lifetimes, which would smooth peaks and dips, are left out.", "A reflectance is a flat surface's at normal incidence, and the colour is that of its mirror reflection in daylight. They and ε are means over polarisations. The film is free-standing and has that mean ε, and the sunlight is AM1.5G. The sphere is far smaller than the wavelength, and a value for a range is a mean over photon energy. The dip is the lowest clear local minimum from 390 to 750 nm, and its place is only rough.", "The lowest plasmon is taken as the first energy at which ε₁ rises through zero with an ε₂ under 2, or under 5 if that zero is sharp. The strongest peak of energy loss can lie far higher. Over 8 eV ε₁ often grazes zero, so the plasmon can be many eV wide, and another zero could have counted. Its energy hasn't been tested against measurement."], "structure": {"cell": {"a": 9.043}, "sites": [["Zr", "4a", 0, 0, 0], ["Zr", "24d", 0, 0.25, 0.25], ["Bi", "4b", 0.5, 0.5, 0.5]], "relaxed_in": "r²SCAN", "starting_structure": "a calculated one from the Alexandria database"}, "values": {"unscreened_plasma_energy_of_free_electrons_eV": 4.51, "lowest_plasmon_eV": 16.07, "interband_onset_eV": null, "reflectance_percent": {"450 nm": 55, "550 nm": 53, "633 nm": 55, "650 nm": 55}, "permittivity_at_633_nm": {"ε1": -1.0, "ε2": 21}, "dip_in_reflectance": {"wavelength_nm": 570, "reflectance_percent": 52}, "interband_ε2": {"0.5 eV": 100, "0.75 eV": 60, "1 eV": 30, "1.25 eV": 22, "1.5 eV": 22, "2 eV": 20, "3 eV": 16, "5 eV": 8.4}, "plasmonic_quality_−ε1/ε2_at_633_nm": 0.05, "colour_CIELAB": {"L*": 78, "a*": 0, "b*": -2, "C*": 2}, "sunlight_absorbed_by_an_opaque_piece_percent": 38, "daylight_through_a_10_nm_film_percent": 22, "absorption_of_a_small_sphere_in_water_um2_per_um3": {"400 to 700 nm": 14, "700 to 1350 nm": 5.7}, "mean_interband_ε2_from_800_to_2500_nm": 42}, "ground_state": {"method": "r²SCAN", "program": "dft", "energy_above_hull_meV_per_atom": 59, "magnetic_order": "none"}, "notes_on_the_results": {"notes": ["The mean ε₁ first rises through zero at 2.11 eV, but with an ε₂ of 19 that is too damped to count as a plasmon. The lowest zero that is sharp, or has little loss, is the plasmon at 16.07 eV.", "Up to 8 eV, the mean ε₂ of the transitions between bands has a local peak of 10 at 5.6 eV. It is already over 1 at 0.3 eV, the lowest energy that is looked at, so no onset is given. A clear window, in which it stays under 1 just above the plasmon, is looked for only where the plasmon lies under 5 eV.", "The absorption of a small sphere of it in water has no strong, clear peak between 0.5 and 5 eV, but rises to 60 μm² per μm³ by 5 eV. The sphere's plasmon needs ε₁ near −3.5 and a small ε₂."]}, "run_times": {"this_property": ["r²SCAN single point with independent-particle optics (8 atoms, 7×7×7 k-mesh, 139 bands, k·p interpolation between the k-points): 50 s on 4 vCPUs (AMD EPYC)."]}}